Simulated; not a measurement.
{"formula": "Er3NiSi3", "space_group": "C2/m", "property": "electric field gradients and quadrupole couplings", "method": {"name": "r²SCAN", "program": "our DFT code", "known_error": "In our tests on 74 crystals, 83 quadrupole couplings of various elements lay typically 10% from the measured ones, and within 25% four times in five, though small ones can be far off."}, "notes": ["The gradients are for atoms at rest. Vzz is the tensor's principal value of largest size. A coupling is the size of eQVzz/h, for the isotope's tabulated quadrupole moment Q (Stone, IAEA, INDC(NDS)-0833, 2021). A site's number counts its element's sites in the structure's order.", "The gradient at Ni is less sure than the known error says. In our repeats of gradients over 0.3 × 10²¹ V/m² that passed our other checks, our DFT code's and VASP's sizes differed by over a quarter at 17 of 48 sites of Ni and 12 of 44 of Ir, against 4% of all others.", "In our tests on five metals of lanthanides with 4f in the core, each relaxed in both codes, our DFT code's and VASP's gradients at atoms other than the lanthanide and Pt differed by up to a quarter, and small ones and their asymmetries by more.", "Any hyperfine field from the 4f moments of Er is left out.", "The remaining notes are on the crystal's structure and ground state.", "Er is calculated as trivalent, with its 4f electrons held in the core, so their moment and levels are left out. Its PAW file is pslibrary's, regenerated with an added f projector that was set by agreement with VASP."], "caution": "Some of these results are doubtful; see the notes after them.", "values": {"sites": {"Er1": {"Vzz_1e21_V_per_m2": null}, "Er2": {"Vzz_1e21_V_per_m2": null}, "Er3": {"Vzz_1e21_V_per_m2": null}, "Ni": {"Vzz_1e21_V_per_m2": -2.57, "asymmetry": 0.65, "Vzz_axis": "along b", "isotope": "61Ni", "quadrupole_coupling_size_MHz": 10.1, "highest_NQR_line_MHz": 5.37}, "Si1": {"Vzz_1e21_V_per_m2": 3.86, "asymmetry": 0.27}, "Si2": {"Vzz_1e21_V_per_m2": -2.68, "asymmetry": 0.57}, "Si3": {"Vzz_1e21_V_per_m2": 2.97, "asymmetry": 0.37}}}, "structure": {"cell": {"a": 10.215, "b": 4.146, "c": 13.404, "beta": 110.67}, "sites": [["Er", "4i", 0.0306, 0, 0.3807], ["Er", "4i", 0.1011, 0, 0.9213], ["Er", "4i", 0.2479, 0, 0.2279], ["Ni", "4i", 0.2521, 0, 0.598], ["Si", "4i", 0.3613, 0, 0.4572], ["Si", "4i", 0.3849, 0, 0.9235], ["Si", "4i", 0.4527, 0, 0.7634]], "relaxed_in": "r²SCAN", "starting_structure": "a calculated one from the Materials Project"}, "ground_state": {"method": "r²SCAN", "program": "our DFT code", "energy_above_hull_meV_per_atom": 7, "magnetic_order_without_4f_moments": "none"}, "notes_on_the_results": {"notes": ["In 10²¹ V/m², Vzz comes out as +2.69 (asymmetry 0.86) at Er1, +4.05 (asymmetry 0.57) at Er2 and −4.12 (asymmetry 0.44) at Er3. That isn't given as a value, since the 4f electrons are frozen as a round shell, which leaves out their own gradient.", "By Löwdin's projections, Ni's d orbitals hold 8.86 electrons, and dxy + dx²−y² − (dxz + dyz)/2 − dz² is −0.04, with z along the axis of Vzz. These counts move charge from anions to cations, so they compare only between sites with like neighbours, and to about 0.03 electron. A positive imbalance makes Vzz more positive, but uneven p orbitals, which aren't counted, often outweigh it.", "At Si1, Si2 and Si3, a coarser mesh of k-points may change the gradient by up to a quarter, or by 0.04 × 10²¹ V/m² where it is small.", "Where the asymmetry is near 1, Vzz's sign and axis say little."]}, "run_times": {"this_property": ["Our DFT code, r²SCAN single point with electric field gradients, 2 runs (14 atoms): 21 s (400 k-points) and 37 s (800 k-points) on 16 vCPUs (AMD EPYC).", "Our DFT code, r²SCAN single point (14 atoms, 400 k-points): 26 s on 16 vCPUs (AMD EPYC).", "Together these used 22 vCPU-minutes."]}}